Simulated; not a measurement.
{"step": "Al(N(CH3)2)(acac)* → Al(N(CH3)2)* + acac*", "abbreviations": {"acac": "acetylacetonate, C5H7O2"}, "face": "NiAl(100)", "about": "Part of a network of reactions for the thermal atomic layer deposition of NiAl on itself. The slab was cut from the crystal at rev-vdW-DF2's lattice (a = 2.881 Å), and is 8.6 Å thick, with its lowest 57% of atoms held and Al outermost. In rev-vdW-DF2 its surface energy is 26% above that of the lowest face that was tried, (110), at chemical potentials midway between those of the film's equilibria with its two neighbouring solids. In rev-vdW-DF2's tests of this slab with Cl, CO and an adatom, a finer k-mesh than the energies' moved an energy of adsorption by up to 0.02 eV (1.4%), a wider cell (where the site was the same) by 0.007 eV (0.4%), and more held layers by 0.03 eV (1.9%), where the percentages are of those energies' mean size.", "method": "Plane-wave PAW DFT in our DFT code. rev-vdW-DF2 made the structures and vibrations, from starts that learned potentials proposed, and r²SCAN+rVV10, optB88-vdW and RPBE are single points on those structures. optB88-vdW is close kin to rev-vdW-DF2, so their agreement shows little, and RPBE has no dispersion, so it binds large fragments too weakly. A star marks what is adsorbed. Each fragment is alone in its cell on a clean face, where a film that grows is crowded and rough. Energies are electronic, with no zero-point energy unless they say so. The slab is Al72Ni54, with its lowest 72 atoms held, in a cell of 1.49 nm² by 27.5 Å, with a dipole correction. Its k-mesh is 2×2 shifted for structures and 3×3 shifted for energies, which are extrapolated from a Gaussian smearing of 0.2 eV. Each energy had a search for lower electronic states. rev-vdW-DF2's also tested for a magnet, and the other methods have spin only where it found one. Wavenumbers are with the slab held still, so by the reduced mass the stretch of a bond to one of its atoms is too low, by up to about half where that atom is much the lighter. Reactants and products are each at their lowest found, and apart, from runs that aren't among those timed here. Atoms count as bonded within 1.22 times the sum of their covalent radii plus 0.1 Å, and hollows of different stacking aren't told apart.", "search": "The learned potential PET-MAD began 32 scans, and refined the lowest, which it also tried at 24 other places. Another learned potential climbed from 32 copies of the lowest tops. DFT tried 3 of the lowest paths, and a lower one may exist. Moves between sites and conformers are taken to be faster than the step. One calculator jumped between all these structures, which is the likely cause of any warning on its trajectory's energy.", "known_errors": ["Against 15 barriers of small molecules on Ru, Rh, Ir and NiAl, derived from measurements (three are those of functionals that match molecular beams, one of them RPBE), the mean absolute error was 0.41 eV (46% of the mean size) in rev-vdW-DF2, 0.50 (55%) in r²SCAN+rVV10, 0.35 (39%) in optB88-vdW and 0.16 (18%) in RPBE. On average rev-vdW-DF2 put the 7 from the gas 0.56 eV (77%) too low, the 5 splittings on the surface 0.29 eV (31%) too low and the 3 recombinations 0.28 eV (22%) too high. In rev-vdW-DF2, 29 differences between them of over 0.2 eV (0.87 on average) were 58% off, and 86% had the right sign. So rev-vdW-DF2 missed our pass mark (0.2 eV and 25%, with differences under 50% off and 85% right in sign). RPBE met it. Trends between faces are barely tested. No measured case had a halogen, a precursor or a large ligand, or was on Mo or a silicide.", "In all 26 whole reactions that were checked against tabulated enthalpies (of metal halides, carbonyls and RuO₄), all four methods put the way from the gaseous precursor to the film too far uphill, by a mean 1.6 to 1.9 eV a molecule (47% to 57% of the mean size). Their spread doesn't show this error, and how it's shared among the steps is unknown.", "A random 162 steps were searched again on PET-MAD alone, about three times as hard and from another seed. In rev-vdW-DF2 its top was over 0.1 eV lower (about 14% of a typical barrier) in 24, and that much higher in 11. Only 10 of the lower ones were converged saddles that lead to the products, and those were at most 0.5 eV lower.", "As a test of the program alone, VASP made r²SCAN+rVV10 single points on the same structures for 1099 steps of smaller fragments without spin. Its barriers differed from our DFT code's by a mean 0.004 eV (0.6% of their mean size), and by at most 0.03."], "outcome": "The top is a saddle that was converged on DFT's forces, with a negative curvature along its mode. DFT relaxations from its two sides gave the structures before and after it. Those could stop at 0.05 eV/Å, so either may be a shelf and no true minimum.", "top_above_the_reactants_eV": {"rev-vdW-DF2": 0.99, "r²SCAN+rVV10": 1.2, "optB88-vdW": 1.09, "RPBE": 0.68, "range": "0.52 eV, 53% of their mean size (0.21 eV without RPBE)"}, "reaction_energy_eV": {"rev-vdW-DF2": -0.02, "r²SCAN+rVV10": 0.15, "optB88-vdW": 0.08, "RPBE": 0.15, "range": "0.17 eV, of values near zero (0.17 eV without RPBE)", "signs": "too near zero to tell"}, "rates": {"about": "By transition-state theory, at kT/h over the highest in free energy of the top and the two sides, with no tunnelling, diffusion or count of equivalent paths. Where two fragments meet, a constant is per site, and is to be multiplied by both coverages. The adsorbate's atoms vibrate harmonically on a rigid slab, with imaginary modes and those under 50 cm⁻¹ raised to that, which understates the entropy of what is loosely bound.", "°C": [200, 300, 400], "forward": {"rev-vdW-DF2_zero_point_change_to_the_top_eV": 0.0, "rev-vdW-DF2_prefactor_over_the_top_at_300_°C_per_s": "6.5e+13", "log10_rate_constant_per_s": {"rev-vdW-DF2": [3.2, 5.1, 6.5], "r²SCAN+rVV10": [1.0, 3.3, 4.9], "optB88-vdW": [2.2, 4.2, 5.7], "RPBE": [6.5, 7.8, 8.8], "range": [5.5, 4.5, 3.9], "range_without_RPBE": [2.2, 1.8, 1.6]}}, "backward": {"rev-vdW-DF2_zero_point_change_to_the_top_eV": 0.01, "rev-vdW-DF2_prefactor_over_the_top_at_300_°C_per_s": "1.2e+15", "log10_rate_constant_per_s": {"rev-vdW-DF2": [4.2, 6.1, 7.5], "r²SCAN+rVV10": [3.8, 5.8, 7.3], "optB88-vdW": [4.2, 6.1, 7.5], "RPBE": [9.3, 10.4, 11.1], "range": [5.5, 4.6, 3.8], "range_without_RPBE": [0.4, 0.3, 0.2]}}}, "in_rev-vdW-DF2": {"apart": {"Al(N(CH3)2)(acac)*": "C to 1 Al (×2); O to 1 Al (×2)", "Al(N(CH3)2)*": "Al to 4 Al; N to 1 Al", "acac*": "C to 1 Al (×3); O to 2 Al (×2)"}, "along_the_path": {"before": {"eV_against_the_top_on_the_structures_mesh": -0.67, "parting_Al1–O15_Å": 1.87, "bonded": "Al to 3 Al; O to 1 Al (×2); C to 1 Al"}, "top": {"eV_against_the_top_on_the_structures_mesh": 0.0, "parting_Al1–O15_Å": 2.71, "bonded": "Al to 2 Al; O to 1 Al (×2); C to 1 Al (×2)"}, "after": {"eV_against_the_top_on_the_structures_mesh": -0.61, "parting_Al1–O15_Å": 5.06, "bonded": "Al to 4 Al; O to 1 Al (×2); C to 1 Al (×2)"}}, "at_the_top": {"bonds_to_the_slab_Å": {"Al1–Al(s)": [2.59, 2.63], "O7–Al(s)": [1.83], "C8–Al(s)": [2.35], "C10–Al(s)": [2.09], "O15–Al(s)": [1.78]}, "own_bonds_Å": {"C2–C6": 1.5, "C6–O7": 1.32, "C6–C8": 1.4, "C8–C10": 1.52, "C10–C11": 1.53, "C10–O15": 1.45, "Al1–N20": 1.79, "C16–N20": 1.45, "N20–C21": 1.45}, "bader_charge_e": -2.3, "bader_charges_e": {"Al1": 0.86, "C2": 0.01, "C6": 0.63, "O7": -1.36, "C8": -0.35, "C10": -0.07, "C11": 0.03, "O15": -1.33, "C16": 0.36, "N20": -1.41, "C21": 0.36}, "work_function_eV": {"clean": 4.24, "with_it": 3.94}, "largest_move_of_a_slab_atom_Å": 0.12, "wavenumbers_cm-1": "53i 41 52 59 68 94 123 129 132 140 154 176 188 226 243 247 248 277 279 313 352 366 371 457 482 551 591 639 687 776 854 884 939 975 981 1003 1005 1049 1056 1074 1096 1118 1163 1188 1258 1335 1339 1349 1394 1403 1409 1415 1417 1418 1422 1431 1447 1466 1472 2837 2847 2879 2888 2900 2914 2968 2968 2980 2980 2991 3026 3037", "structure_Å": "Al1 0.00 0.00 2.08; C2 -0.72 4.71 3.21; H3 -0.30 4.24 4.11; H4 0.12 5.24 2.71; H5 -1.49 5.43 3.51; C6 -1.26 3.63 2.32; O7 -0.33 2.87 1.77; C8 -2.63 3.47 2.12; H9 -3.24 4.19 2.68; C10 -3.37 2.17 1.84; C11 -4.25 1.82 3.04; H12 -4.81 0.90 2.84; H13 -3.63 1.66 3.94; H14 -4.98 2.62 3.25; O15 -2.46 1.06 1.63; C16 -1.13 -0.43 4.66; H17 -1.75 -1.11 4.05; H18 -0.72 -1.01 5.51; H19 -1.81 0.34 5.09; N20 -0.08 0.17 3.86; C21 0.75 1.09 4.61; H22 0.15 1.92 5.05; H23 1.52 1.54 3.97; H24 1.26 0.58 5.46; Al(s) 1.66 0.49 0.11; Al(s) -0.46 -1.60 0.10; Al(s) -0.35 2.46 -0.02; Al(s) -2.43 4.50 0.02; Al(s) -4.43 2.45 0.05; Al(s) -2.41 0.44 -0.04"}}, "notes": ["Whatever has over nine atoms other than H is in a wider cell than the rest. Each energy is taken against its own cell's clean slab."], "run_times": ["a search for a fragment's poses with the learned potential PET-MAD (150 atoms): 1,743 s on 16 vCPUs (Intel Xeon).", "a search for a step's saddles with the learned potential PET-MAD (150 atoms): 2,627 s on 16 vCPUs (Intel Xeon).", "rev-vdW-DF2 search for a saddle and its ends in our DFT code, with the learned potential PET-MAD choosing the steps, 2 runs (150 atoms): 2,286 to 2,661 s each on 16 vCPUs (Intel Xeon).", "rev-vdW-DF2 relaxation of a slab in our DFT code (126 atoms): 69 s on 16 vCPUs (Intel Xeon).", "rev-vdW-DF2 single point on a slab in our DFT code, with a search for lower electronic states, 3 runs (126 to 150 atoms): 41 to 794 s each on 16 vCPUs (AMD EPYC).", "r²SCAN+rVV10 single point on a slab in our DFT code, with a search for lower electronic states, 2 runs (126 to 150 atoms): 311 to 320 s each on 16 vCPUs (AMD EPYC, Intel Xeon).", "optB88-vdW single point on a slab in our DFT code, with a search for lower electronic states, 2 runs (126 to 150 atoms): 194 to 259 s each on 16 vCPUs (Intel Xeon).", "RPBE single point on a slab in our DFT code, with a search for lower electronic states, 2 runs (126 to 150 atoms): 81 to 196 s each on 16 vCPUs (AMD EPYC, Intel Xeon).", "searches for saddles and their ends with a learned potential, and not DFT (150 atoms): 31 s on one shared H100.", "rev-vdW-DF2 force constants of an adsorbate by finite differences in our DFT code, 4 runs (150 atoms): 1,323 to 3,414 s each on 16 vCPUs (AMD EPYC, Intel Xeon)."]}